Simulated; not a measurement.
{"property": "hyperfine couplings of a paramagnetic defect, as ESR and ENDOR would see them", "host": "α-Al₂O₃", "formula": "Al2O3", "defect": "C on a site of O next to La on a site of Al", "symbol": "C_O–La_Al", "charge": -1, "spin_S": "1/2", "method": "Every coupling is calculated by DFT, and not measured, in the plane-wave PAW program VASP 6.6.1 (a patched build), with the tensors as in Szász, Hornos, Marsman and Gali (Phys. Rev. B 88, 075202). Each is under its method's name: the screened hybrid HSE06; DD-PBE0, an unscreened hybrid with a share of 1/ε∞ = 0.322 of exact exchange (with ε∞ from r²SCAN in our DFT code); the meta-GGA r²SCAN; or the GGA PBEsol. With less exact exchange a trapped carrier tends to spread further. The cell has 190 sites, on r²SCAN's lattice from our DFT code, with the Γ point alone, a cutoff of 400 eV and the PAW files Al_GW, C, La_GW and O. The starting structure and the spin came from an earlier search over sites, shapes and spins, in r²SCAN and HSE06 in our DFT code. HSE06 relaxed it at that spin, aiming at forces under 0.05 eV/Å. Each method was then made self-consistent at that one structure and spin, from HSE06's orbitals. The contact term includes VASP's perturbative term for the core's polarisation at C and O, which VASP finds with a GGA's potential in every method. It leaves out the frozen core's polarisation at Al and La. No quadrupole coupling is given for La, as the field gradient there depends too much on the PAW file or on spin–orbit coupling. The calculation is scalar-relativistic, with no spin–orbit coupling, and so has no g shift and no orbital term. It has no vibrations either. Nuclear spins, moments and abundances are from EasySpin's table, after Stone (IAEA INDC(NDS)-0658 and 0650).", "lab_check": "For nuclei other than transition-metal guests' own, the method passed its check against 73 measured couplings of 45 centres: HSE06's median error in a coupling's size was 7%, with 65 within 30%. DD-PBE0's was 7%, r²SCAN's 10% and PBEsol's 19%. HSE06's median error in 16 measured quadrupole couplings' sizes was 8%, and 58 of 71 centres had the point group of their source's model. Signs weren't checked, and many of the measured values were read from abstracts or from others' tables. Another 8 measured centres have no finished calculation.", "known_error": "In tests in HSE06 on a few centres, the largest coupling of the atom with the most spin changed by up to 7% in a cell twice as large (5 centres, in SiC, AlN, Si₃N₄ and HfO₂), by up to 3% with a higher cutoff and finer grids (9 centres), and by under 1% when relaxed further (10). In the first two of those tests, weaker couplings changed by up to 11% and 6%. All of those were at the Γ point. For five more centres in smaller cells of InGaZnO₄, In₂O₃ and ZnO, three of them at a mean-value point, the higher cutoff and finer grids changed none by over 4%. In narrower gaps the spin reaches further, and the errors are larger: for Se⁺ in Si, in PBEsol, 512 sites on a mesh changed the nearest Si's coupling by about 20%, and a weaker one by over a factor of two. Each PAW file was tested on a few small radicals or free ions, against all-electron X2C in PySCF in the same functional, with the coupling's operator by our own code. Each isotope below has VASP's error in a for the worst test with s-like spin, and for the worst with pure p or d spin, whose a comes from polarisation alone, where there was such a test. Those errors are percentages of the all-electron HSE06 value, and a positive one lies on the side away from zero. With p or d spin, much of r²SCAN's and PBEsol's difference from HSE06 in a is this error in the core's treatment, so b and the atoms' spins compare the functionals more fairly. The field gradients weren't tested in that way. Quadrupole couplings of B, Zn, Ga, Ge and In may be somewhat off. Searching 61 defects again, with three times the random moves, found a lower state at 7 of their 183 stable charges (4%).", "definitions": "Couplings are for H = S·A·I, with the state's whole spin S, and include the sign of the isotope's magnetic moment. The isotropic part a is the contact term. The axial part b is half of the dipolar principal value of largest size, so an axial tensor has a + 2b along its axis and a − b across it. At g = 2, 28.0 MHz splits a line by 1 mT. Vzz is the electric field gradient's principal value of largest size, and η is |Vxx − Vyy|/|Vzz|. In the methods other than HSE06, b and Vzz are from the principal values whose axes lie nearest to HSE06's. An atom's spin is the net spin, in electrons, of all the space that is nearer to it than to any other atom, so a vacancy's is shared among its neighbours. The parts by angular momentum are those within its PAW sphere, which misses much of a diffuse orbital and can take in some of a neighbour's. Places are in Å from the defect's middle. They and the axes are in the Cartesian frame of the primitive cell below. A small v is a vacancy.", "notes": ["The quadrupole coupling of Al may be somewhat too small, through its PAW file."], "structure_in_HSE06": {"in_words": "One C lies on a 4-fold site of O, with 3 Al at 1.89 to 1.96 Å and 1 La at 2.32 Å. One La lies 0.38 Å from a 6-fold site of Al, with 7 O at 2.15 to 3.03 Å and 1 C at 2.32 Å. Those two atoms are 2.32 Å apart.", "atoms_as_element_x_y_z_spin": ["C -0.34 -0.65 0.89 0.74", "La 0.34 0.65 -0.89 0.09", "Al -2.09 -0.64 1.63 0.01", "Al 0.39 -2.16 -0.02 0.01", "Al 0.30 0.76 2.09 0.01", "O 1.32 -1.18 -1.46 0.00", "O -1.77 0.85 -1.40 0.01", "O 1.47 2.47 -1.38 0.01", "O 1.96 0.87 0.92 0.00", "O -0.51 2.11 0.90 0.01"]}, "spin_on_all_atoms_by_element": {"HSE06": {"Al": 0.03, "C": 0.74, "La": 0.09, "O": 0.14}, "DD-PBE0": {"Al": 0.03, "C": 0.75, "La": 0.09, "O": 0.13}, "r²SCAN": {"Al": 0.02, "C": 0.74, "La": 0.1, "O": 0.14}, "PBEsol": {"Al": 0.04, "C": 0.7, "La": 0.1, "O": 0.16}}, "isotopes": {"¹³⁹La": {"I": "7/2", "γ/2π_MHz/T": 6.061, "Q_barn": 0.2, "natural_abundance_percent": 99.91, "tests_on_radicals": {"with pure d spin": "none", "with s-like spin": {"all_electron_a_in_HSE06_MHz": 2920, "VASP's_error_percent": {"HSE06": -8, "r²SCAN": -11, "PBEsol": -17}}, "VASP's_error_in_b_in_HSE06_percent": -2}}, "¹³C": {"I": "1/2", "γ/2π_MHz/T": 10.708, "natural_abundance_percent": 1.07, "tests_on_radicals": {"with s-like spin": {"all_electron_a_in_HSE06_MHz": 288, "VASP's_error_percent": {"HSE06": 1, "r²SCAN": 9, "PBEsol": 5}}, "with pure p spin": {"all_electron_a_in_HSE06_MHz": 83.2, "VASP's_error_percent": {"HSE06": 5, "r²SCAN": 40, "PBEsol": 19}}, "VASP's_error_in_b_in_HSE06_percent": 3}}, "²⁷Al": {"I": "5/2", "γ/2π_MHz/T": 11.103, "Q_barn": 0.1466, "natural_abundance_percent": 100.0, "tests_on_radicals": {"with s-like spin": {"all_electron_a_in_HSE06_MHz": 640, "VASP's_error_percent": {"HSE06": -1, "r²SCAN": -5, "PBEsol": 0}}, "with pure p spin": {"all_electron_a_in_HSE06_MHz": -118, "VASP's_error_percent": {"HSE06": 4, "r²SCAN": 11, "PBEsol": -4}}, "VASP's_error_in_b_in_HSE06_percent": 0}}, "¹⁷O": {"I": "5/2", "γ/2π_MHz/T": -5.774, "Q_barn": -0.0256, "natural_abundance_percent": 0.038, "tests_on_radicals": {"with s-like spin": {"all_electron_a_in_HSE06_MHz": -275, "VASP's_error_percent": {"HSE06": 3, "r²SCAN": 15, "PBEsol": 6}}, "with pure p spin": {"all_electron_a_in_HSE06_MHz": -58.8, "VASP's_error_percent": {"HSE06": 5, "r²SCAN": 69, "PBEsol": 19}}, "VASP's_error_in_b_in_HSE06_percent": 2}}}, "about_the_shells": "No symmetry was imposed on the runs. The approximate point group has those of the crystal's operations that keep the nearby atoms within 0.07 Å (0.2 Å in a flexible network, if its bonds match), and the main spins and their couplings within 15%, in HSE06 or on a mesh if one was run. Spins and tensors are averaged over it, since the supercell and its k-point often have less symmetry than the defect. Where they split like nuclei by more than that, the group found is too low. A shell is the nuclei of one element that lie about as far from the defect's middle and whose principal values match within about 5% of the largest, by symmetry or by chance. Its values are their mean, and its place, neighbours and axis are those of one of them. Only the defect's own atoms, those with the most spin and the most strongly coupled are given, and none that lies nearly as close to the defect's image in the next cell. The values are for one frozen structure, whose spin can be gathered on fewer atoms than ESR finds. A real centre that hops or tunnels between like distortions shows their average, and one on another of the host's sites may differ.", "approximate_point_group": "C1", "shells": [{"nucleus": "¹³⁹La", "count": 1, "role": "the defect's own", "place_Å": "0.34 0.65 -0.89", "from_the_nearest_atom_with_the_most_spin_Å": 2.32, "neighbours": "7 O at 2.15 to 3.03 Å and 1 C at 2.32 Å", "spin_on_each_atom": {"HSE06": 0.094, "DD-PBE0": 0.092, "r²SCAN": 0.099, "PBEsol": 0.102}, "spin_in_its_sphere_in_HSE06": {"s": 0.01, "p": 0.024, "d": 0.046, "f": 0.018}, "isotropic_a_MHz": {"HSE06": 552, "DD-PBE0": 554, "r²SCAN": 603, "PBEsol": 541}, "axial_b_MHz": {"HSE06": 59.8, "DD-PBE0": 58.6, "r²SCAN": 60.6, "PBEsol": 66.6}, "principal_values_in_HSE06_MHz": [671, 494, 490], "axis_of_b_in_HSE06": "0.46 0.66 -0.59"}, {"nucleus": "¹³C", "count": 1, "role": "the defect's own and the one with the most spin in HSE06", "place_Å": "-0.34 -0.65 0.89", "neighbours": "3 Al at 1.89 to 1.96 Å and 1 La at 2.32 Å", "spin_on_each_atom": {"HSE06": 0.739, "DD-PBE0": 0.747, "r²SCAN": 0.739, "PBEsol": 0.7}, "spin_in_its_sphere_in_HSE06": {"s": 0.018, "p": 0.365}, "isotropic_a_MHz": {"HSE06": 41.2, "DD-PBE0": 42.3, "r²SCAN": 93.1, "PBEsol": 40.3}, "core's_part_of_a_in_HSE06_MHz": -73.3, "axial_b_MHz": {"HSE06": 65.1, "DD-PBE0": 65.4, "r²SCAN": 66.4, "PBEsol": 61.6}, "principal_values_in_HSE06_MHz": [171, -24.1, -23.8], "axis_of_b_in_HSE06": "0.16 -0.54 0.82"}, {"nucleus": "²⁷Al", "count": 1, "place_Å": "0.39 -2.16 -0.02", "from_the_nearest_atom_with_the_most_spin_Å": 1.91, "neighbours": "5 O at 1.84 to 2.07 Å and 1 C at 1.91 Å", "spin_on_each_atom": {"HSE06": 0.011, "DD-PBE0": 0.01, "r²SCAN": 0.007, "PBEsol": 0.011}, "spin_in_its_sphere_in_HSE06": {"s": -0.004, "d": 0.004}, "isotropic_a_MHz": {"HSE06": -39.8, "DD-PBE0": -41.1, "r²SCAN": -43.3, "PBEsol": -35.5}, "axial_b_MHz": {"HSE06": 2.44, "DD-PBE0": 2.48, "r²SCAN": 2.33, "PBEsol": 2.24}, "principal_values_in_HSE06_MHz": [-42.3, -42.2, -34.9], "axis_of_b_in_HSE06": "-0.17 0.08 0.98", "quadrupole_coupling_eQVzz/h_MHz": {"HSE06": -14.3, "DD-PBE0": -14.5, "r²SCAN": -14.0, "PBEsol": -13.5}, "η_in_HSE06": 0.48}, {"nucleus": "²⁷Al", "count": 1, "place_Å": "-2.09 -0.64 1.63", "from_the_nearest_atom_with_the_most_spin_Å": 1.89, "neighbours": "5 O at 1.88 to 2.06 Å and 1 C at 1.89 Å", "spin_on_each_atom": {"HSE06": 0.011, "DD-PBE0": 0.011, "r²SCAN": 0.008, "PBEsol": 0.012}, "spin_in_its_sphere_in_HSE06": {"s": -0.004, "p": -0.001, "d": 0.005}, "isotropic_a_MHz": {"HSE06": -39.1, "DD-PBE0": -40.3, "r²SCAN": -41.2, "PBEsol": -33.6}, "axial_b_MHz": {"HSE06": 1.86, "DD-PBE0": 1.87, "r²SCAN": 1.86, "PBEsol": 1.92}, "principal_values_in_HSE06_MHz": [-41.1, -40.8, -35.4], "axis_of_b_in_HSE06": "0.85 -0.40 0.33", "quadrupole_coupling_eQVzz/h_MHz": {"HSE06": -15.7, "DD-PBE0": -16.0, "r²SCAN": -15.4, "PBEsol": -14.8}, "η_in_HSE06": 0.19}, {"nucleus": "¹⁷O", "count": 1, "place_Å": "-1.35 -1.93 3.03", "from_the_nearest_atom_with_the_most_spin_Å": 2.68, "neighbours": "4 Al at 1.84 to 2.04 Å", "spin_on_each_atom": {"HSE06": 0.038, "DD-PBE0": 0.037, "r²SCAN": 0.04, "PBEsol": 0.045}, "spin_in_its_sphere_in_HSE06": {"s": 0.003, "p": 0.026}, "isotropic_a_MHz": {"HSE06": -22.6, "DD-PBE0": -23.1, "r²SCAN": -24.7, "PBEsol": -21.4}, "core's_part_of_a_in_HSE06_MHz": 4.37, "axial_b_MHz": {"HSE06": -5.87, "DD-PBE0": -5.75, "r²SCAN": -6.34, "PBEsol": -6.66}, "principal_values_in_HSE06_MHz": [-34.4, -16.8, -16.8], "axis_of_b_in_HSE06": "-0.46 -0.45 0.77", "quadrupole_coupling_eQVzz/h_MHz": {"HSE06": 2.81, "DD-PBE0": 2.84, "r²SCAN": 2.67, "PBEsol": 2.52}, "η_in_HSE06": 0.49}, {"nucleus": "¹⁷O", "count": 1, "place_Å": "1.29 -0.63 3.01", "from_the_nearest_atom_with_the_most_spin_Å": 2.67, "neighbours": "4 Al at 1.85 to 1.95 Å", "spin_on_each_atom": {"HSE06": 0.025, "DD-PBE0": 0.025, "r²SCAN": 0.025, "PBEsol": 0.027}, "spin_in_its_sphere_in_HSE06": {"s": 0.002, "p": 0.016}, "isotropic_a_MHz": {"HSE06": -20.6, "DD-PBE0": -21.0, "r²SCAN": -21.5, "PBEsol": -19.0}, "core's_part_of_a_in_HSE06_MHz": 2.4, "axial_b_MHz": {"HSE06": -3.61, "DD-PBE0": -3.57, "r²SCAN": -3.82, "PBEsol": -3.79}, "principal_values_in_HSE06_MHz": [-27.9, -17.1, -17.0], "axis_of_b_in_HSE06": "0.66 0.14 0.74", "quadrupole_coupling_eQVzz/h_MHz": {"HSE06": 2.09, "DD-PBE0": 2.09, "r²SCAN": 1.99, "PBEsol": 1.95}, "η_in_HSE06": 0.53}, {"nucleus": "²⁷Al", "count": 1, "place_Å": "0.30 0.76 2.09", "from_the_nearest_atom_with_the_most_spin_Å": 1.96, "neighbours": "5 O at 1.89 to 2.04 Å and 1 C at 1.96 Å", "spin_on_each_atom": {"HSE06": 0.006, "DD-PBE0": 0.005, "r²SCAN": 0.003, "PBEsol": 0.006}, "spin_in_its_sphere_in_HSE06": {"s": -0.003, "p": -0.001, "d": 0.003}, "isotropic_a_MHz": {"HSE06": -25.1, "DD-PBE0": -26.1, "r²SCAN": -27.9, "PBEsol": -22.6}, "axial_b_MHz": {"HSE06": 1.84, "DD-PBE0": 1.86, "r²SCAN": 1.69, "PBEsol": 1.68}, "principal_values_in_HSE06_MHz": [-27.1, -26.8, -21.4], "axis_of_b_in_HSE06": "0.27 0.96 0.01", "quadrupole_coupling_eQVzz/h_MHz": {"HSE06": -13.9, "DD-PBE0": -14.1, "r²SCAN": -13.6, "PBEsol": -13.2}, "η_in_HSE06": 0.07}, {"nucleus": "¹⁷O", "count": 1, "place_Å": "1.47 2.47 -1.38", "from_the_nearest_atom_with_the_most_spin_Å": 4.26, "neighbours": "3 Al at 1.80 to 1.93 Å and 1 La at 2.19 Å", "spin_on_each_atom": {"HSE06": 0.014, "DD-PBE0": 0.013, "r²SCAN": 0.015, "PBEsol": 0.018}, "spin_in_its_sphere_in_HSE06": {"s": 0.001, "p": 0.011}, "isotropic_a_MHz": {"HSE06": -7.87, "DD-PBE0": -7.97, "r²SCAN": -8.76, "PBEsol": -7.68}, "core's_part_of_a_in_HSE06_MHz": 1.8, "axial_b_MHz": {"HSE06": -2.49, "DD-PBE0": -2.39, "r²SCAN": -2.71, "PBEsol": -3.08}, "principal_values_in_HSE06_MHz": [-12.8, -5.4, -5.35], "axis_of_b_in_HSE06": "0.50 0.85 0.18", "quadrupole_coupling_eQVzz/h_MHz": {"HSE06": 3.59, "DD-PBE0": 3.66, "r²SCAN": 3.52, "PBEsol": 3.34}, "η_in_HSE06": 0.63}], "agreement_between_methods": {"about": "Each is against HSE06. The overlap is 1 − Σ|s − s′|/Σ(|s| + |s′|) over all atoms, and is 1 where their spins are the same. The counts and the mean are over the shells above that have a principal value of 5 MHz or more in HSE06, and the mean is of the changes' sizes, in the principal value whose axis lies nearest to that of HSE06's largest.", "DD-PBE0": {"overlap_of_the_atoms'_spins": 0.99, "shells_with_the_same_sign_of_a": "8 of 8", "same_strongest_shell": true, "mean_change_in_the_largest_principal_value_percent": 2}, "r²SCAN": {"overlap_of_the_atoms'_spins": 0.99, "shells_with_the_same_sign_of_a": "8 of 8", "same_strongest_shell": true, "mean_change_in_the_largest_principal_value_percent": 11}, "PBEsol": {"overlap_of_the_atoms'_spins": 0.96, "shells_with_the_same_sign_of_a": "8 of 8", "same_strongest_shell": true, "mean_change_in_the_largest_principal_value_percent": 7}}, "host_crystal": {"space_group": "R-3c", "primitive_cell_Å": ["-4.7596 0.0000 0.0000", "2.3798 -4.1219 0.0000", "-2.3798 1.3740 4.3321"], "supercell_matrix": [[-2, -3, -1], [0, 2, -1], [3, 0, -1]], "nearest_image_Å": 12.7}, "run_times": ["a rough start in PBEsol or PBEsol+U, an HSE06 relaxation, and the couplings in HSE06 and then in the three other methods, in VASP (190 atoms): 4,566 s on 16 vCPUs (AMD EPYC)."]}